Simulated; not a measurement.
{"title": "ClF₃ breaking its Cl–F bond, on bare amorphous Al₂O₃", "sort": "an etchant's dissociation", "process": "chemical etching, by neutral molecules or atoms in a vacuum, with no ions, light or solvent", "equation": "the surface + ClF₃(g) → ClF₂ (on 1 Al and 1 O) + F (on 1 Al)", "notation": "A star marks an atom that is bound to the rest of the solid, a dot a dangling bond, and (g) one molecule or atom in the gas.", "surface": "bare amorphous Al₂O₃.", "molecules": ["ClF₃, chlorine trifluoride"], "series": [{"series": "A molecule breaks one of its bonds on a bare surface (the surface: bare amorphous Al₂O₃)", "what_changes": "the etchant", "here": "ClF₃"}, {"series": "A molecule breaks one of its bonds on a bare surface (the etchant: ClF₃)", "what_changes": "the surface and its site", "here": "bare amorphous Al₂O₃"}], "method": {"slab": "The slab was cut from a glass that the learned potential PET-MAD-S 1.6 quenched from the melt, and that r²SCAN+rVV10 relaxed to zero stress. Its lower part is held, and carries three split water molecules. That potential placed the water, and annealed the slab, and r²SCAN+rVV10 then chose among several forms. For this record DFT relaxed all but the 52 held atoms of the slab's 99 (Al₃₆H₆O₅₇), in a periodic cell of 10.36 by 10.70 Å at 90° (1.11 nm²) that is 27.5 Å high. The cell's sides and the held atoms' places were set beforehand, with our DFT code, another plane-wave PAW code.", "dft": "Plane-wave PAW DFT in VASP 6.6.1, with a cutoff of 500 eV, the Γ point alone, Gaussian smearing of 0.01 eV and a dipole correction. Each gas is one molecule in a box, at the same cutoff. The PAW datasets are VASP's Al, Cl_h, F_GW_new, H_GW and O_GW_new, whose projectors are applied in real space on slabs. Structures were converged on r²SCAN+rVV10's own forces, to 0.03 eV/Å unless a doubt says otherwise, by our optimiser, in which a learned potential only chooses the next point. Each energy is then a single point from a fresh start, with its total moment held at a whole number. Where a closed shell on a slab had orbitals that polarise easily, or a narrow gap, a start with opposed moments was tried too, and a triplet if that won, if the gap was narrow or, in r²SCAN+rVV10, if one atom had filled and empty levels close together. A molecule with a small gap was tried at other total moments. Other methods began from r²SCAN+rVV10's moments, and on a slab kept an open shell's total. The lowest state is given, and that search can miss a lower one. The values in HSE06-D3(BJ), rev-vdW-DF2 and RPBE are such single points on r²SCAN+rVV10's structures, and not those methods' own minima or saddles. RPBE has no dispersion term, so can put a state that dispersion binds, as it does a large adsorbed molecule, far too high. Short launches in RPBE start each run, seed its spins, and print the charges of r²SCAN+rVV10's orbitals, which they then hold still. Their energies and forces, of which VASP can warn, aren't used. HSE06's exact exchange is on VASP's coarser grid (PRECFOCK = Fast), which by an estimate puts about 1% of such cases off by 0.02 to 0.05 eV, or over 10% of a small value.", "search": "Paths were searched with the potential PET-MAD (PET-MAD-S 1.6, learned from r²SCAN without spin), with D3(BJ) added. From 16 choices of reacting atoms it relaxed 171 poses with the bonds half made, tried to climb from 28 of them to saddles, and drove the bonds from 10 other starts, and found 14 paths, repeats included. One of the lowest paths was then tried in DFT. A lower path, or another reaction altogether, may exist. Any barrier between the gas and the path's start wasn't searched for in DFT. Beside those counts, a second search from 40 new starts, with another learned potential, offered DFT no further path. The lowest product was sought from poses of the whole gas, and then by 200 relaxations in another learned potential, with the fragments set down at random sites or as in like cases' products. DFT relaxed 2 of the forms that those searches gave. The times that are listed leave out those searches' runs on the potentials.", "zero_point_terms": "They are harmonic, from the vibrations of 9 atoms at and around the reacting bonds, with all the others held. DFT's are from central differences of 0.03 Å, which soften the turning of an X–H, so that a free H₂'s or HF's reads up to about 200i cm⁻¹. "}, "known_errors": ["This sort of step hasn't been checked against measurements. Where 17 saddles from the same search were set against experiments, mostly for small molecules on silicon and metals, r²SCAN+rVV10's energy from the gas was off by 0.38 eV on average (70% of their mean size), and too low in 16. These checks, and any counts of repeated searches, are from calculations in our DFT code, another code. The quickest 26 of 28 steps that were searched afresh in both codes had the same sort of outcome, though in one a search found only a part of the path. Their r²SCAN+rVV10 barriers and other energies differed by a mean 0.018 eV (under 2%), and by at most 0.05 eV but for two reaction energies (0.13 and 0.28 eV), whose searches probably found different products. The other 2 weren't compared.", "In a random 44 steps with a whole barrier, a harder search from another seed moved that by a mean 0.04 eV (3%), and lowered no highest saddle by over 0.05 eV, but in two it found only a barrier 0.3 or 0.5 eV (5 or 48%) higher. Of eight with a partial or stray path, it lowered one by 1.05 eV (75% of those barriers' mean). Of 11 with no barrier, it gave a saddle in one. ", "Energies are electronic ones, extrapolated to no smearing, with no zero-point, thermal or entropy terms and no spin–orbit coupling. They hold for this slab and coverage, and the slab's size wasn't varied for this case."], "doubts": ["This is one patch of 1.1 nm² of one glass, whose sites differ from each other and from other patches'."], "reacting_bonds": {"mechanism_searched": "One Cl–F bond parts. The halves were drawn towards open atoms of the surface, but are free to end anywhere, or to part further.", "site_and_mechanism": "with F drawn to Al and Cl to O", "bonds_to_break": ["F102–Cl100"], "pairs_that_the_search_drew_together": ["Al88–F102", "O71–Cl100"]}, "outcome": "No barrier was found along this path. DFT followed it downhill to the reacted state. It starts 0.14 eV below the reactants apart, with the gas's nearest atom 3.5 Å from one of the surface's. The gas can also stay whole, as the adsorbed complex, and the barrier from that is unknown. Off the path, one of the potential's adsorbed complexes fell in DFT to ClF (on 2 O) + 2 F (each on 1 Al), for a lower reaction energy, of -4.15 eV in r²SCAN+rVV10, which includes any change in the surface's own bonds.", "values": [{"quantity": "barrier from the path's start to its end", "definition": "No saddle was found, in r²SCAN+rVV10. The other methods didn't test that.", "eV": {"r²SCAN+rVV10": 0.0}}, {"quantity": "adsorption energy", "definition": "The energy of the adsorbed complex less that of the reactants apart. It's negative where the gas binds, before it reacts. Only places near the reacting sites were searched.", "eV": {"r²SCAN+rVV10": -1.17, "HSE06-D3(BJ)": -0.93, "rev-vdW-DF2": -1.03, "RPBE": -0.14}, "agreement": "The slab's 3 methods with dispersion agree on the sign, and span 0.24 eV, or 21% of r²SCAN+rVV10's value. RPBE, without dispersion, has the same sign as r²SCAN+rVV10.", "zero_point_term_to_add_eV": {"r²SCAN+rVV10": 0.04}}, {"quantity": "reaction energy", "definition": "The energy of the path's end less that of the reactants apart. It's negative where the step releases energy. The product is the minimum in which this path ends, and may not be the lowest.", "eV": {"r²SCAN+rVV10": -3.75, "HSE06-D3(BJ)": -3.62, "rev-vdW-DF2": -3.39, "RPBE": -2.72}, "agreement": "The slab's 3 methods with dispersion agree on the sign, and span 0.36 eV, or 10% of r²SCAN+rVV10's value. RPBE, without dispersion, has the same sign as r²SCAN+rVV10.", "zero_point_term_to_add_eV": {"r²SCAN+rVV10": 0.04}}], "notes": ["A separate search over sites and conformers found no product of this equation alone that lies more than 0.05 eV below this path's."], "states": {"about": "All of these are r²SCAN+rVV10's, unless a key names another method. An atom's number is its place in the cell, and a bonded neighbour is any atom within about 1.3 times the sum of the covalent radii, which at a saddle can be a mere contact. Energies count from the surface before the step, with any arriving gas far away. A slab's gap and edges are those of the whole thin slab at its k-points, surface states and underside included, so they aren't the material's own. Where a molecule has no bound empty level, its LUMO is a state of its box. The dipole is the whole cell's, and is positive where its positive end is on top. Bader's charges are from VASP's smooth valence density, in basins that critic2 found, and in tests lay up to 0.23 e from those of our DFT code (about 6% of Si's, and 10% of H's). ", "in_order": [{"state": "the surface before the step", "is": "a minimum", "bonded_neighbours_Å": {"O71": "Al88 1.67, Al89 1.77", "Al88": "O71 1.67, O82 1.68, O61 1.76"}, "bader_charges_e": {"O71": -1.61, "Al88": 2.44}, "gap_eV": {"r²SCAN+rVV10": 4.3, "HSE06-D3(BJ)": 5.36}, "band_edges_from_the_vacuum_eV": {"r²SCAN+rVV10": {"highest_filled": -7.2, "lowest_empty": -2.9}, "HSE06-D3(BJ)": {"highest_filled": -8.05, "lowest_empty": -2.69}}, "dipole_e_Å": -0.66}, {"state": "the arriving gas", "is": "a molecule of ClF₃", "lengths_Å": {"F102–Cl100": 1.61}, "bonded_neighbours_Å": {"Cl100": "F102 1.61, F101 1.72, F103 1.72", "F102": "Cl100 1.61"}, "bader_charges_e": {"Cl100": 1.3, "F102": -0.36}, "homo_lumo_gap_eV": {"r²SCAN+rVV10": 3.45, "HSE06-D3(BJ)": 5.15}}, {"state": "the adsorbed complex", "is": "a minimum off the path, the lowest that was found with the gas whole, which may lie at another site", "energy_eV": -1.17, "lengths_Å": {"F102–Cl100": 1.62, "F103–Al63": 1.87, "Cl100–O77": 2.28}, "bonded_neighbours_Å": {"Al63": "O52 1.79, O79 1.79, O66 1.81, O48 1.91, F103 1.87", "O77": "Al84 1.72, Al75 1.73", "Cl100": "F102 1.62, F101 1.66, F103 1.97", "F102": "Cl100 1.62", "F103": "Al63 1.87, Cl100 1.97"}, "bader_charges_e": {"Al63": 2.51, "O77": -1.52, "Cl100": 1.29, "F102": -0.37, "F103": -0.68, "sum over the atoms from the gas": -0.16}, "gap_eV": {"r²SCAN+rVV10": 2.4, "HSE06-D3(BJ)": 3.7}, "dipole_e_Å": -0.52, "other_bonds_since_the_reactants": "Al63–F103 formed"}, {"state": "the path's start", "is": "no minimum, but the point from which DFT's free relaxation began, as the potential's search placed it", "energy_eV": -0.14, "lengths_Å": {"F102–Cl100": 1.62, "Al88–F102": 3.48, "O71–Cl100": 3.51}}, {"state": "the path's end", "is": "a minimum", "energy_eV": -3.75, "lengths_Å": {"F102–Cl100": 2.95, "Al88–F102": 1.65, "O71–Cl100": 1.6}, "bonded_neighbours_Å": {"O71": "Cl100 1.60, Al88 1.88, Al89 2.19", "Al88": "F102 1.65, O82 1.68, O61 1.77, O71 1.88", "Cl100": "O71 1.60, F101 1.67, F103 1.97", "F102": "Al88 1.65"}, "bader_charges_e": {"O71": -0.97, "Al88": 2.49, "Cl100": 1.18, "F102": -0.85, "sum over the atoms from the gas": -0.76}, "gap_eV": {"r²SCAN+rVV10": 3.0, "HSE06-D3(BJ)": 4.37}, "dipole_e_Å": -0.67, "other_bonds_since_the_reactants": "Al89–F103 formed, and O71–Al89 parted"}]}, "structures": {"about": "Positions in Å of the reacting groups and the atoms that hold them, with the vacuum along +z. The minima and saddles are r²SCAN+rVV10's. The slab is periodic in its plane, so two bonded atoms may be printed a cell apart.", "the path's start": "O61 11.07 5.59 14.80; O71 8.78 6.78 16.13; O82 11.56 8.15 15.55; Al88 10.36 6.98 15.62; Al89 7.72 5.73 15.15; Cl100 9.42 6.68 19.58; F101 9.16 8.36 19.69; F102 10.91 7.02 19.05; F103 9.84 5.02 19.43", "the path's end": "O61 11.11 5.59 14.86; O71 8.93 7.07 16.04; O82 11.59 8.17 15.52; Al88 10.79 6.81 16.10; Al89 7.58 5.58 15.16; Cl100 8.23 7.33 17.45; F101 9.10 8.71 17.82; F102 10.97 6.27 17.65; F103 7.19 5.73 16.97"}, "run_times": ["search for the step's paths with the learned potential PET-MAD and D3(BJ) (103 atoms): 2,736 s on 16 vCPUs (Intel Xeon).", "starts for a second search with the learned potential PET-MAD and D3(BJ) (103 atoms): 387 s on 8 vCPUs (AMD EPYC).", "searches for saddles and their ends with a learned potential, and not DFT (103 atoms): 145 s on one shared H100.", "r²SCAN+rVV10 relaxation in VASP, with the learned potential PET-MAD choosing the steps, 6 runs (99 to 103 atoms): 219 to 4,859 s each on 32 vCPUs (AMD EPYC, Intel Xeon).", "r²SCAN+rVV10 single point in VASP, after a rough start in RPBE, 8 runs (99 to 103 atoms): 199 to 288 s each on 32 vCPUs (AMD EPYC, Intel Xeon).", "r²SCAN+rVV10 relaxation of a molecule in VASP, with the learned potential PET-MAD choosing the steps (4 atoms): 225 s on 8 vCPUs (Intel Xeon).", "r²SCAN+rVV10 single point of a molecule in VASP, after a rough start in RPBE (4 atoms): 160 s on 8 vCPUs (AMD EPYC).", "r²SCAN+rVV10 search for saddles and their ends in VASP, with the learned potential PET-MAD choosing the steps (103 atoms): 4,938 s on 32 vCPUs (Intel Xeon).", "rev-vdW-DF2 single point of a molecule in VASP, after a rough start in RPBE (4 atoms): 90 s on 8 vCPUs (AMD EPYC).", "RPBE single point of a molecule in VASP, after a rough start in RPBE (4 atoms): 54 s on 8 vCPUs (AMD EPYC).", "HSE06-D3(BJ) single point of a molecule in VASP, after a rough start in RPBE (4 atoms): 32 s on 8 vCPUs (AMD EPYC).", "rev-vdW-DF2 single point in VASP, after a rough start in RPBE, 3 runs (99 to 103 atoms): 114 to 141 s each on 16 vCPUs (AMD EPYC).", "RPBE single point in VASP, after a rough start in RPBE, 3 runs (99 to 103 atoms): 96 to 128 s each on 16 vCPUs (AMD EPYC).", "HSE06-D3(BJ) single point in VASP, after a rough start in RPBE, 3 runs (99 to 103 atoms): 254 to 294 s each on 32 vCPUs (AMD EPYC).", "r²SCAN+rVV10 force constants by finite differences in VASP, 3 runs (99 to 103 atoms): 1,477 to 2,826 s each on 32 vCPUs (AMD EPYC, Intel Xeon).", "r²SCAN+rVV10 force constants by finite differences in VASP (4 atoms): 661 s on 8 vCPUs (AMD EPYC)."]}